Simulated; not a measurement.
{"formula": "GeSi3O8", "space_group": "P3_221", "property": "electronic permittivity and Born charges", "method": {"name": "HSE06 perturbation theory, with the ions held, on the structure from r²SCAN", "program": "dft", "known_error": "In our tests of HSE06 on 19 crystals without moments, the electronic permittivity was typically 2% from the measured one, and at worst 35% too low."}, "notes": ["The indices and the reflectance, at normal incidence, hold well below the gap and above the vibrations, and the polarisability is by Clausius and Mossotti's relation. A single permittivity is a mean over directions, and the single index and the reflectance follow from the mean electronic permittivity. The principal indices are listed lowest first, and the birefringence is their spread.", "Tensors have x along a and y in the plane of a and b, and a Born tensor is that of the atom at its site's listed position, with a row for each direction of the field. An element's sites are numbered in the structure's order.", "The structure's stability wasn't tested in HSE06.", "The remaining notes are on the crystal's structure and ground state.", "The gap in r²SCAN is typically 20 to 30% too narrow, by our tests."], "structure": {"cell": {"a": 9.877, "c": 5.465}, "sites": [["Ge", "3a", 0.2359, 0, "2/3"], ["Si", "3a", 0.7296, 0, "2/3"], ["Si", "6c", 0.232, 0.5026, 0.6811], ["O", "6c", 0.0582, 0.8527, 0.5585], ["O", "6c", 0.0658, 0.3701, 0.5717], ["O", "6c", 0.1408, 0.7072, 0.2306], ["O", "6c", 0.2095, 0.6407, 0.7957]], "relaxed_in": "r²SCAN", "starting_structure": "an ordered model of a disordered alloy, made by putting other elements into a structure from the Materials Project or the Crystallography Open Database and relaxing it with the learned potential PET-OMat"}, "values": {"electronic_permittivity": 2.45, "refractive_index": 1.56, "principal_refractive_indices": [1.561, 1.561, 1.572], "birefringence": 0.011, "reflectance_below_the_gap": 0.048, "electronic_polarisability_Å3_per_formula_unit": 12.0, "electronic_permittivity_tensor": [[2.44, 0, 0], [0, 2.44, 0], [0, 0, 2.47]], "born_charges_e": [{"site": "Ge", "mean": 3.38, "tensor": [[3.06, 0, 0], [0, 3.59, -0.29], [0, 0.24, 3.48]]}, {"site": "Si1", "mean": 3.37, "tensor": [[3.02, 0, 0], [0, 3.55, -0.55], [0, 0.39, 3.53]]}, {"site": "Si2", "mean": 3.43, "tensor": [[3.05, -0.01, -0.04], [0.11, 3.76, -0.33], [0.09, 0.32, 3.49]]}, {"site": "O1", "mean": -1.66, "tensor": [[-1.29, -0.5, -0.37], [-0.36, -1.93, -0.74], [-0.19, -0.71, -1.77]]}, {"site": "O2", "mean": -1.69, "tensor": [[-1.33, -0.47, -0.28], [-0.53, -2.01, -0.66], [-0.32, -0.73, -1.72]]}, {"site": "O3", "mean": -1.72, "tensor": [[-2.31, -0.07, 0.72], [-0.02, -1.11, 0.06], [0.77, 0.17, -1.74]]}, {"site": "O4", "mean": -1.73, "tensor": [[-1.32, 0.52, 0.33], [0.45, -2.11, -0.74], [0.25, -0.76, -1.76]]}]}, "ground_state": {"method": "r²SCAN", "program": "dft", "energy_above_hull_meV_per_atom": 22, "magnetic_order": "none"}, "run_times": {"this_property": ["HSE06 single point (36 atoms, 9 k-points): 19 s on 16 vCPUs (AMD EPYC).", "HSE06 DFPT permittivity and Born charges with their ground state (36 atoms, 9 k-points): 7.7 min on 16 vCPUs (AMD EPYC).", "Together these used 2.1 vCPU-hours."]}}